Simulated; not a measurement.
{"fragment": "WF6", "formula": "WF6", "covered_by": "Si*, 18 in the cell, or 14.5 a nm²", "face": "tetragonal WSi₂(112)", "about": "Part of a network of reactions for the thermal atomic layer deposition of WSi2 on itself. The slab was cut from the crystal at rev-vdW-DF2's lattice (a = 3.226, c = 7.858 Å), and is 8.4 Å thick, with its lowest 57% of atoms held and Si outermost. In rev-vdW-DF2 it had the lowest surface energy of 19 endings of 9 low-index faces that aren't polar, each in its smallest cell, at chemical potentials midway between those of the film's equilibria with its two neighbouring solids. In rev-vdW-DF2's tests of this slab with Cl, CO and an adatom, a finer k-mesh than the energies' moved an energy of adsorption by up to 0.005 eV (0.3%), a wider cell (where the site was the same) by 0.04 eV (2.4%), and more held layers by 0.09 eV (5.5%), where the percentages are of those energies' mean size. Its outer atoms shift off their symmetric places, in patterns that lie within 0.02 eV a cell of one another. The film is taken to be this form of the crystal, though it may grow in another, or be amorphous.", "method": "Plane-wave PAW DFT in our DFT code. rev-vdW-DF2 made the structures and vibrations, from starts that learned potentials proposed, and r²SCAN+rVV10, optB88-vdW and RPBE are single points on those structures. optB88-vdW is close kin to rev-vdW-DF2, so their agreement shows little. RPBE has no dispersion, so it binds large fragments too weakly, to the slab and to each other. A star marks what is adsorbed. Energies are electronic, with no zero-point energy unless they say so. PET-MAD ran with D3 dispersion. The slab is W24Si60, with its lowest 48 atoms held, in a cell of 1.24 nm² by 30 Å, with a dipole correction. Its k-mesh is 2×2 shifted for structures and 3×3 for energies, which are extrapolated from a Gaussian smearing of 0.2 eV. Each energy had a search for lower electronic states. rev-vdW-DF2's also tested for a magnet, and the other methods have spin only where it found one. In a bond or a structure the slab's atoms are marked (s) and the layer's (l), and z is from the slab's highest atom under the layer alone. Atoms count as bonded within 1.22 times the sum of their covalent radii plus 0.1 Å, and hollows of different stacking aren't told apart. Wavenumbers are with the slab held still, so by the reduced mass the stretch of a bond to one of its atoms is too low, by up to about half where that atom is much the lighter. The layer is held still too, so the stretch of a heavy atom's bond to one of its light atoms can be several times too low. The layer serves as the surface. Its atoms stay near their places in the lowest arrangement found in which all touch the slab, and none of the slab's moves by over about 1.8 Å. Each energy is taken against that layer alone. Whatever the equation names is added to the whole layer. Whether such a layer would form, or last at a process's temperature, isn't tested here.", "the_layer_alone_in_rev-vdW-DF2": {"copies_by_their_bonds": {"Si to 1 Si": 7, "Si to 2 Si and 1 W": 6, "Si to 2 Si": 2, "Si to 1 Si and 1 W": 1, "Si to 3 Si and 1 W": 1, "Si to 3 Si": 1}, "contacts_of_bonding_length_between_copies": {"Si–Si": 27}, "it_rebuilds_the_face": "It moves atoms of the slab by up to about 1.4 Å."}, "known_errors": ["Against 9 binding energies of H, O and small molecules on Ru, Rh and Ir, derived from measurements, the mean absolute error was 0.33 eV (29% of the mean size) in rev-vdW-DF2, 0.49 (43%) in r²SCAN+rVV10, 0.33 (29%) in optB88-vdW and 0.29 (25%) in RPBE. In rev-vdW-DF2, all of them were too strong. RPBE's error is mostly that of NH₃ and two alkanes, which it binds too weakly or not at all. In rev-vdW-DF2, 7 differences between them of over 0.2 eV (0.61 on average) were 25% off, and 100% had the right sign. So rev-vdW-DF2 missed our pass mark (0.2 eV and 25%, with differences under 50% off and 85% right in sign). Trends between faces are barely tested. No measured case had a halogen, a precursor or a large ligand, or was on Mo or a compound.", "In all 26 whole reactions that were checked against tabulated enthalpies (of metal halides, carbonyls and RuO₄), all four methods put the way from the gaseous precursor to the film too far uphill, by a mean 1.6 to 1.9 eV a molecule (47% to 57% of the mean size). Their spread doesn't show this error, and how it's shared among the steps is unknown.", "That check is of clean faces. Among spectators only two values were checked, water's binding among O on Ru and CO's barrier to burning among O on Rh (with 0.44 of a layer, against the measured 0.5), and the mean absolute error was 0.18 eV (20% of the mean size) in rev-vdW-DF2, 0.33 (37%) in r²SCAN+rVV10, 0.18 (21%) in optB88-vdW and 0.27 (30%) in RPBE. These are too few for a pass.", "A lower arrangement may exist. A fragment that is no step's reactant has seldom had such a start.", "Of 161 random states and tops on covered faces, a search twice as long from another seed found one lower by over 0.1 eV for 29 (18%), by 1.12 eV at most, and only a higher one for 25. It found one for 1 of the 2 that had none.", "In 14 random cases with no spin in the narrower cells, VASP's r²SCAN+rVV10 gave the saddles' heights over their two ends within 0.008 eV of this program's on average (1.0% of their mean size), and 0.04 eV at worst."], "search": "The learned potential PET-MAD relaxed 112 starts, and then 96 changes to the lowest. The starts brought the free molecule down onto the layer, so a lower form may lie behind a barrier. Another learned potential relaxed the lowest again, with more starts. DFT relaxed 5 of the proposed structures.", "reaction": "WF6(g) → WF6*", "its_energy_eV": {"covered": {"RPBE": 0.07, "signs": "differ, but only by RPBE's"}, "clean": {"rev-vdW-DF2": -0.97, "r²SCAN+rVV10": -1.44, "optB88-vdW": -1.13, "RPBE": -0.26}}, "rise_from_the_clean_face_eV": {"rev-vdW-DF2": 0.54, "RPBE": 0.33, "signs": "agree"}, "in_rev-vdW-DF2": {"bonded": "no bond to the slab", "bonded_on_the_clean_face": "F to 1 Si (×2)", "bonds_to_the_slab_Å": "none, and the nearest contact is 3.10 Å", "own_bonds_Å": {"W1–F2": 1.86, "W1–F3": 1.87, "W1–F4": 1.88, "W1–F5": 1.86, "W1–F6": 1.89, "W1–F7": 1.86}, "bader_charge_e": -0.35, "bader_charges_e": {"W1": 3.25, "F2": -0.57, "F3": -0.61, "F4": -0.62, "F5": -0.58, "F6": -0.64, "F7": -0.58}, "work_function_eV": {"the_layer_alone": 4.77, "with_it": 5.4}, "moment_of_the_cell_μB": 0.23, "wavenumbers_cm-1": "10 14 27 28 34 36 137 141 142 233 234 234 269 270 271 580 588 630 655 658 688", "structure_Å": "W1 0.00 0.00 5.50; F2 -0.97 0.33 7.05; F3 -1.21 -1.33 5.00; F4 -1.04 1.25 4.57; F5 1.22 1.34 5.92; F6 0.95 -0.33 3.91; F7 1.05 -1.26 6.38"}, "notes": ["WF6* is bound differently on the clean face (F to 1 Si (×2)), so the two faces' values are of unlike states."], "doubts": ["Some of these results are doubtful; see the notes after them."], "notes_on_the_results": {"doubts": ["In rev-vdW-DF2 3 of 5 starts of WF6* didn't stay as they were. The lowest of those moved an atom of the surface by 1.7 Å, 0.08 eV above the given state."]}, "run_times": ["a search for a fragment's layers with the learned potential PET-MAD (113 atoms): 3,032 s on 16 vCPUs (AMD EPYC).", "anneals by molecular dynamics, and relaxations with a learned potential, and not DFT (102 atoms): 103 s on one shared H100.", "relaxations with a learned potential, and not DFT, 2 runs (102 to 109 atoms): 2 to 30 s each on one shared H100.", "rev-vdW-DF2 relaxation of a slab in our DFT code, 9 runs (102 to 109 atoms): 54 to 543 s each on 16 vCPUs (AMD EPYC, Intel Xeon).", "rev-vdW-DF2 single point on a slab in our DFT code, with a search for lower electronic states, 4 runs (102 to 109 atoms): 35 to 622 s each on 16 vCPUs (AMD EPYC, Intel Xeon).", "a search for a fragment's poses with the learned potential PET-MAD (109 atoms): 1,049 s on 16 vCPUs (AMD EPYC).", "r²SCAN+rVV10 single point on a slab in our DFT code, with a search for lower electronic states (102 atoms): 143 s on 16 vCPUs (AMD EPYC).", "optB88-vdW single point on a slab in our DFT code, with a search for lower electronic states (102 atoms): 178 s on 16 vCPUs (Intel Xeon).", "RPBE single point on a slab in our DFT code, with a search for lower electronic states (102 atoms): 34 s on 16 vCPUs (AMD EPYC).", "rev-vdW-DF2 force constants of an adsorbate by finite differences in our DFT code, 2 runs (109 atoms): 316 to 931 s each on 16 vCPUs (AMD EPYC, Intel Xeon).", "r²SCAN+rVV10 single point on a slab in our DFT code, with a search for lower electronic states (109 atoms): 302 s on 32 vCPUs (AMD EPYC).", "optB88-vdW single point on a slab in our DFT code, with a search for lower electronic states (109 atoms): 296 s on 32 vCPUs (AMD EPYC).", "RPBE single point on a slab in our DFT code, with a search for lower electronic states (109 atoms): 148 s on 32 vCPUs (AMD EPYC)."]}